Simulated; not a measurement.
{"formula": "LiMnSnS4", "space_group": "Imma", "property": "relaxed structure and formation energy", "method": {"name": "r²SCAN", "program": "dft", "known_error": "On compounds other than oxides and halides in our tests, it missed measured formation enthalpies by 0.06 eV per atom and volumes by 1.6% on average. Its competing phases and elements may have used any of our builds. Put on one zero, their energies agreed within 0.13 meV per atom in nine of ten, but about one magnetic run in fifty ended in another state."}, "notes": ["A learned potential took the relaxation's first steps, and DFT finished it. No distortion of lower symmetry was looked for, except any that an order of spins or orbitals brings, so the crystal may be unstable against one.", "The values with spin–orbit coupling rest on a further run, with no atom moved and the spins started along c. All the others leave it out.", "The hull is built from a list of measured and predicted phases of these elements, in the same method. Most of those were relaxed by a learned potential and then loosely by DFT, which in a few left the potential's cell as it was.", "In our tests the cohesive energies of 22 transition metals missed by 0.4 eV per atom on average, and a compound carries its elements' errors in proportion.", "A label such as S1 counts that element's sites, in the structure's order.", "Our list of phases has no other structure of this formula, so none was compared.", "r²SCAN can choose the wrong magnetic order, or give one to a crystal that really has none."], "caution": "Some of these results are doubtful; see the notes after them.", "structure": {"cell": {"a": 7.074, "b": 7.334, "c": 10.892}, "sites": [["Li", "4e", 0, 0.25, 0.6418], ["Mn", "4c", 0.25, 0.25, 0.25], ["Sn", "4a", 0, 0, 0], ["S", "8h", 0, 0.0303, 0.2391], ["S", "8i", 0.2529, 0.25, 0.4954]], "relaxed_in": "r²SCAN", "before_relaxation": {"source": "a calculated one from the Alexandria database", "space_group": "Imma", "cell": {"a": 7.052, "b": 7.491, "c": 10.474}, "sites": [["Li", "4e", 0, 0.25, 0.6307], ["Mn", "4c", 0.25, 0.25, 0.25], ["Sn", "4a", 0, 0, 0], ["S", "8h", 0, 0.0355, 0.247], ["S", "8i", 0.2451, 0.25, 0.4722]]}}, "values": {"formation_energy_eV_per_atom": -0.888, "energy_above_hull_meV_per_atom": 4, "cohesive_energy_eV_per_atom": 3.73, "band_gap_eV": 0.3, "gap_is_direct": false, "least_direct_gap_eV": 0.4, "density_g_per_cm3": 3.63, "volume_Å3_per_atom": 20.18, "magnetic_order": "antiferromagnetic", "kind_of_order_is_decided_in_this_method": true, "net_moment_μB_per_formula_unit": 0.0, "formation_energy_with_spin_orbit_eV_per_atom": -0.885, "band_gap_with_spin_orbit_eV": 0.3, "dimensions_of_bonding": 3, "is_polar": false, "nearest_neighbours_Å": {"Li–S": 2.4, "Mn–S": 2.4, "Sn–S": 2.53}, "neighbours": {"Li": "4 S (2 at 2.40 and 2 at 2.43 Å) [LiS₄ tetrahedron, angles 97 to 115°]", "Mn": "6 S (4 at 2.40 and 2 at 2.67 Å) [MnS₆ octahedron, uneven bonds, angles 85 to 95°]", "Sn": "6 S (4 at 2.53 and 2 at 2.61 Å) [SnS₆ octahedron, angles 85 to 95°]", "S1": "2 Mn at 2.40 Å, 1 Li at 2.43 Å and 1 Sn at 2.61 Å", "S2": "1 Li at 2.40 Å, 2 Sn at 2.53 Å and 1 Mn at 2.67 Å"}, "shortest_distances_of_other_pairs_Å": {"Mn–Mn": 3.54, "Sn–Sn": 3.67, "Mn–Sn": 3.73}, "lowest_mixture_of_other_formulas": [{"formula": "Li2MnSnS4", "space_group": "Pna2_1", "share_of_atoms": 0.571, "formation_energy_eV_per_atom": -1.083, "structure_is_from": "the Materials Project"}, {"formula": "MnS2", "space_group": "P-3m1", "share_of_atoms": 0.214, "formation_energy_eV_per_atom": -0.782, "structure_is_by_analogy": true}, {"formula": "SnS2", "space_group": "P-3m1", "share_of_atoms": 0.214, "formation_energy_eV_per_atom": -0.492, "structure_is_from": "the Materials Project"}], "energy_above_that_mixture_meV_per_atom": 4}, "notes_on_the_results": {"notes": ["Through its 4 S, Li shares corners with 6 Mn and 6 Sn. Through its 6 S, Mn shares edges with 2 Mn and 4 Sn, and corners with 6 Li. Through its 6 S, Sn shares edges with 4 Mn and 2 Sn, and corners with 6 Li.", "The formation energy is relative to bcc Li, antiferromagnetic δ-Mn (lower in r²SCAN than its usual form), grey Sn and orthorhombic S₈.", "The band gap is indirect, from the zone-boundary point k = (0.5, 0, 0.5) to a point near k = (0.5, 0.5, 0.5). The least direct gap lies at a point near k = (0.5, 0.43, 0.5). Here k is in the reciprocal axes of the conventional cell.", "Calculated moments can open a gap as narrow as this crystal's in one that is really a metal, as r²SCAN's do in TaSe₂, though a real gap may also be wider."]}, "run_times": {"relaxation_and_ground_state": ["The learned potential PET-OMat, first guess at the structure, which DFT may not use (14 atoms): 9 s on 4 vCPUs (Intel Xeon).", "r²SCAN single point (14 atoms, 45 k-points, spin-polarised): 8 s on 4 vCPUs (AMD EPYC).", "r²SCAN single point, 23 runs (spin-polarised): from 7 s (14 atoms, 192 k-points, light settings) to 49 s (56 atoms, 64 k-points, light settings) on 16 vCPUs, summing to 7.7 min.", "r²SCAN relaxation, 6 runs (spin-polarised): from 8 s (14 atoms, 72 k-points, 2 steps) to 2.0 min (56 atoms, 36 k-points, 5 steps) on 16 vCPUs (Intel Xeon), summing to 4.5 min.", "r²SCAN single point with band energies, 4 runs (14 atoms, spin-polarised): from 11 s (48 k-points, bands at 15 k-points) to 52 s (144 k-points, bands at 144 k-points) on 16 vCPUs (Intel Xeon), summing to 2.0 min.", "r²SCAN+SOC single point with band energies (14 atoms, 48 k-points, bands at 15 k-points): 21 s on 16 vCPUs (Intel Xeon).", "Together these used 3.9 vCPU-hours."]}}